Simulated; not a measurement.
{"formula": "Ag2PdF6", "space_group": "P4_2/mnm", "property": "surface energy and band edges", "of": {"face": "(1 1 0)", "termination": "F, with 2 F at 0.63 Å beneath it as cut"}, "method": {"name": "r²SCAN on a slab, with HSE06 for the band edges that are marked so", "program": "dft", "known_error": "In our tests on ten faces, ionisation energies were on average 0.4 eV off in HSE06 and 0.8 in r²SCAN, and up to 1.1 and 1.7 too low (MgO), and seven faces' affinities 0.3 and 0.4 eV off on average, and up to 0.9 and 1.2; the surface energy is untested."}, "notes": ["The cut isn't flat, but goes round some atoms.", "The cut breaks 10.7 Ag–F (2.30 to 2.36 Å) bonds per nm², for the two new faces together.", "The slab is bare and stoichiometric. A learned potential (PET-OMat) chose its cut and starting positions, from which r²SCAN relaxed it, with its middle held. A reconstruction may have been missed.", "The remaining notes are on the crystal's structure and ground state.", "r²SCAN puts Cu's and Ag's filled d levels too high, so such a compound's gap is typically 1 to 2 eV too narrow, and can close."], "structure": {"cell": {"a": 5.101, "c": 10.359}, "sites": [["Ag", "4e", 0, 0, 0.3374], ["Pd", "2a", 0, 0, 0], ["F", "4f", 0.2701, 0.2701, 0], ["F", "8j", 0.3173, 0.3173, 0.3606]], "relaxed_in": "r²SCAN", "starting_structure": "a calculated one from the Open Quantum Materials Database", "slab": {"atoms": 90, "thickness_A": 18.0, "surface_cell": {"a": 7.21, "b": 10.36, "gamma": 90.0}}}, "values": {"surface_energy_J_per_m2": 0.31, "ionisation_energy_eV": 7.52, "electron_affinity_eV": 6.52, "ionisation_energy_hse06_eV": 8.25, "electron_affinity_hse06_eV": 6.29, "gap_at_face_eV": 1.01, "tensile_surface_stress_averaged_over_directions_N_per_m": 0.7, "outer_atoms_move_out_from_slab_middle_A": {"F": 0.0}}, "ground_state": {"method": "r²SCAN", "program": "dft", "energy_above_hull_meV_per_atom": 0, "magnetic_order": "none"}, "run_times": {"this_property": ["The learned potential PET-OMat, first guess at the structure, which DFT may not use (18 atoms): 11 s on 4 vCPUs (AMD EPYC).", "The learned potential PET-OMat, screening and relaxations of candidate slabs, 3 runs (at most 128 atoms): from 38 s (1 face) to 11 min (13 faces) on 16 vCPUs (AMD EPYC), summing to 13 min.", "r²SCAN relaxation in a fixed cell, 5 runs (cell with vacuum): from 15 s (36 atoms, 16 k-points, 3 steps) to 2.5 min (90 atoms, 6 k-points, 5 steps) on 16 vCPUs (Intel Xeon), summing to 6.5 min.", "r²SCAN relaxation in a fixed cell (18 atoms, 16 k-points, cell with vacuum, 4 steps): 32 s on 4 vCPUs (Intel Xeon).", "r²SCAN single point, 5 runs (cell with vacuum): from 21 s (54 atoms, 6 k-points) to 89 s (90 atoms, 8 k-points) on 16 vCPUs (Intel Xeon), summing to 3.4 min.", "r²SCAN single point, 7 runs: from 13 s (18 atoms, 48 k-points) to 55 s (54 atoms, 4 k-points, cell with vacuum) on 4 vCPUs (Intel Xeon), summing to 3.0 min.", "r²SCAN single point with band energies, 3 runs (cell with vacuum): from 29 s (36 atoms, 16 k-points, bands at 17 k-points) to 2.0 min (90 atoms, 8 k-points, bands at 18 k-points) on 16 vCPUs (Intel Xeon), summing to 3.3 min.", "r²SCAN single point with band energies, 2 runs (18 atoms, bands at 1 k-point): 17 s (32 k-points) and 22 s (64 k-points) on 4 vCPUs (Intel Xeon).", "HSE06 single point with band energies (18 atoms, 64 k-points, bands at 2 k-points): 41 s on 16 vCPUs (AMD EPYC).", "HSE06 single point, 3 runs (cell with vacuum): from 22 s (18 atoms, 9 k-points) to 5.2 min (54 atoms, 6 k-points) on 16 vCPUs (Intel Xeon), summing to 8.2 min.", "Together these used 9.6 vCPU-hours.", "These runs were for 3 cuts of its faces together."]}}